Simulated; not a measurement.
{"material": "amorphous Al₀.₆Nb₀.₄O₁.₉ on 4H-SiC", "family": "amorphous insulators on GaN and silicon carbide", "design": {"channel": "4H-SiC", "host": "Al", "guest": "Nb", "share": 0.4, "nitrogen": 0}, "what": "one periodic stack of amorphous Al₀.₆Nb₀.₄O₁.₉ and 4H-SiC(0001), with two interfaces", "formula": "Al22Nb14C120H24O80Si120", "method": "Quenched from the melt with the learned potential PET-MAD, and partly relaxed in r²SCAN with the channel's inner planes held. The barriers use this stack's line-up, HSE06 edges for the channel, and dielectric-dependent PBE0 edges for the vibrating glass. The channel is two mirrored halves, whose backs are capped with hydrogen and face each other across a gap.", "check_against_measurements": {"summary": "Barriers for holes were compared with 18 photoemission values from three groups, mostly of simple oxides on GaN. A change of insulator within one group's values was 0.63 eV off, against 1.03 eV for predicting no change, but among the metal oxides alone it was hardly better than predicting no change. Barriers for electrons failed the same check (1.6 eV off, no better than no change), and oxynitrides, the interface's own dipole and the other properties are unchecked.", "properties": {"barrier for holes": {"bar": "missed, with an error in a change of 0.63 eV, where 0.5 was allowed and predicting no change gives 1.03", "least_change_taken_as_resolved": "0.65 eV"}}, "failed": {"barrier for electrons": "an error in a change of 1.63 eV, against a bar of 0.50 and 1.60 for predicting no change"}}, "known_limit": "Against 12 measured cases on GaN and SiC, ten of this method's conduction edges were within about 0.8 eV, as often high as low. MgO's was about 3 eV too low, and that of an oxide of Al and Ti 1.5 eV too high. So a change in the barrier for electrons between insulators was no better than predicting none.", "caveats": ["By our own rule, a cell is partly crystallised if its cations' strongest Bragg peak is over half a perfect crystal's. Glassy ones have 0.15 to 0.4 of it, and some lie between.", "The hybrid's gaps of these glasses can miss those of real films by about 2 eV either way. Silica's is 9.9 eV against a measured 8.9 (Afanas'ev and Stesmans, 2000), and MgO's barriers on GaN are 2.3 eV for holes and 0.1 for electrons, against a measured 1.2 and 2.8 (Supardan and colleagues, 2019)."], "against_photoemission": "This very pair wasn't compared. In the check's Al₂O₃ on 4H-SiC, the insulator's conduction edge over the channel's valence edge is 0.82 eV below one group's measured value, and the barrier for holes is 0.71 eV above one group's measured value. This design may miss by another amount.", "quench_ps": 13.8, "partly_crystallised": false, "strongest_bragg_peak_of_the_cations": 0.203, "barriers_ev": {"electrons": 0.034, "holes": 3.114}, "r2scan_gap_at_one_k_point_ev": 1.711, "largest_force_left_ev_angstrom": 0.346, "structure_from_learned_potential": {"lattice_angstrom": [[9.228, 5.328, 0.0], [-9.228, 5.328, 0.0], [0.0, 0.0, 45.062]], "sites_fractional": [["Si", 0.9928, 0.4978, 0.6093], ["Si", 0.1609, 0.8314, 0.6105], ["Si", 0.9922, 0.9982, 0.607], ["Si", 0.1607, 0.3319, 0.6077], ["Si", 0.3343, 0.67, 0.6097], ["Si", 0.3296, 0.1668, 0.609], ["Si", 0.4978, 0.4988, 0.6096], ["Si", 0.6636, 0.8361, 0.6058], ["Si", 0.4988, 0.0028, 0.6069], ["Si", 0.6643, 0.3345, 0.6072], ["Si", 0.8292, 0.668, 0.6084], ["Si", 0.8334, 0.1684, 0.6084], ["C", 0.1636, 0.6654, 0.5962], ["C", 0.3281, 0.9992, 0.5952], ["C", 0.1619, 0.1651, 0.5942], ["C", 0.3312, 0.4999, 0.5957], ["C", 0.497, 0.834, 0.5929], ["C", 0.4971, 0.3334, 0.5944], ["C", 0.6621, 0.6661, 0.5944], ["C", 0.8298, 0.0013, 0.5927], ["C", 0.6674, 0.1698, 0.594], ["C", 0.8306, 0.5024, 0.5942], ["C", 0.9968, 0.8333, 0.5945], ["C", 0.9978, 0.3356, 0.594], ["Si", 0.1662, 0.6664, 0.5534], ["Si", 0.3318, 0.9995, 0.5529], ["Si", 0.1658, 0.1661, 0.5524], ["Si", 0.3331, 0.5002, 0.553], ["Si", 0.4992, 0.8331, 0.5519], ["Si", 0.4994, 0.3334, 0.5525], ["Si", 0.6655, 0.6659, 0.5524], ["Si", 0.8328, 0.0005, 0.5516], ["Si", 0.6671, 0.1673, 0.5523], ["Si", 0.8331, 0.5007, 0.5524], ["Si", 0.9998, 0.8333, 0.5526], ["Si", 0.9997, 0.334, 0.5524], ["C", 0.1667, 0.5, 0.5384], ["C", 0.3333, 0.8333, 0.5384], ["C", 0.1667, 1.0, 0.5384], ["C", 0.3333, 0.3333, 0.5384], ["C", 0.5, 0.6667, 0.5384], ["C", 0.5, 0.1667, 0.5384], ["C", 0.6667, 0.5, 0.5384], ["C", 0.8333, 0.8333, 0.5384], ["C", 0.6667, 1.0, 0.5384], ["C", 0.8333, 0.3333, 0.5384], ["C", 0.0, 0.6667, 0.5384], ["C", 0.0, 0.1667, 0.5384], ["Si", 0.1667, 0.5, 0.4964], ["Si", 0.3333, 0.8333, 0.4964], ["Si", 0.1667, 1.0, 0.4964], ["Si", 0.3333, 0.3333, 0.4964], ["Si", 0.5, 0.6667, 0.4964], ["Si", 0.5, 0.1667, 0.4964], ["Si", 0.6667, 0.5, 0.4964], ["Si", 0.8333, 0.8333, 0.4964], ["Si", 0.6667, 1.0, 0.4964], ["Si", 0.8333, 0.3333, 0.4964], ["Si", 0.0, 0.6667, 0.4964], ["Si", 0.0, 0.1667, 0.4964], ["C", 0.1667, 0.6667, 0.4824], ["C", 0.3333, 0.0, 0.4824], ["C", 0.1667, 0.1667, 0.4824], ["C", 0.3333, 0.5, 0.4824], ["C", 0.5, 0.8333, 0.4824], ["C", 0.5, 0.3333, 0.4824], ["C", 0.6667, 0.6667, 0.4824], ["C", 0.8333, 0.0, 0.4824], ["C", 0.6667, 0.1667, 0.4824], ["C", 0.8333, 0.5, 0.4824], ["C", 0.0, 0.8333, 0.4824], ["C", 0.0, 0.3333, 0.4824], ["Si", 0.1667, 0.6667, 0.4405], ["Si", 0.3333, 0.0, 0.4405], ["Si", 0.1667, 0.1667, 0.4405], ["Si", 0.3333, 0.5, 0.4405], ["Si", 0.5, 0.8333, 0.4405], ["Si", 0.5, 0.3333, 0.4405], ["Si", 0.6667, 0.6667, 0.4405], ["Si", 0.8333, 0.0, 0.4405], ["Si", 0.6667, 0.1667, 0.4405], ["Si", 0.8333, 0.5, 0.4405], ["Si", 0.0, 0.8333, 0.4405], ["Si", 0.0, 0.3333, 0.4405], ["C", 1.0, 0.5, 0.4267], ["C", 0.1667, 0.8333, 0.4267], ["C", 0.0, 0.0, 0.4267], ["C", 0.1667, 0.3333, 0.4267], ["C", 0.3333, 0.6667, 0.4267], ["C", 0.3333, 0.1667, 0.4267], ["C", 0.5, 0.5, 0.4267], ["C", 0.6667, 0.8333, 0.4267], ["C", 0.5, 1.0, 0.4267], ["C", 0.6667, 0.3333, 0.4267], ["C", 0.8333, 0.6667, 0.4267], ["C", 0.8333, 0.1667, 0.4267], ["Si", 1.0, 0.5, 0.3846], ["Si", 0.1667, 0.8333, 0.3846], ["Si", 0.0, 0.0, 0.3846], ["Si", 0.1667, 0.3333, 0.3846], ["Si", 0.3333, 0.6667, 0.3846], ["Si", 0.3333, 0.1667, 0.3846], ["Si", 0.5, 0.5, 0.3846], ["Si", 0.6667, 0.8333, 0.3846], ["Si", 0.5, 1.0, 0.3846], ["Si", 0.6667, 0.3333, 0.3846], ["Si", 0.8333, 0.6667, 0.3846], ["Si", 0.8333, 0.1667, 0.3846], ["C", 0.1667, 0.6667, 0.3706], ["C", 0.3333, 0.0, 0.3706], ["C", 0.1667, 0.1667, 0.3706], ["C", 0.3333, 0.5, 0.3706], ["C", 0.5, 0.8333, 0.3706], ["C", 0.5, 0.3333, 0.3706], ["C", 0.6667, 0.6667, 0.3706], ["C", 0.8333, 0.0, 0.3706], ["C", 0.6667, 0.1667, 0.3706], ["C", 0.8333, 0.5, 0.3706], ["C", 0.0, 0.8333, 0.3706], ["C", 0.0, 0.3333, 0.3706], ["H", 0.1667, 0.6667, 0.3469], ["H", 0.3333, 0.0, 0.3469], ["H", 0.1667, 0.1667, 0.3469], ["H", 0.3333, 0.5, 0.3469], ["H", 0.5, 0.8333, 0.3469], ["H", 0.5, 0.3333, 0.3469], ["H", 0.6667, 0.6667, 0.3469], ["H", 0.8333, 0.0, 0.3469], ["H", 0.6667, 0.1667, 0.3469], ["H", 0.8333, 0.5, 0.3469], ["H", 0.0, 0.8333, 0.3469], ["H", 0.0, 0.3333, 0.3469], ["Si", 0.0013, 0.5066, 0.9982], ["Si", 0.173, 0.8413, 0.9997], ["Si", 0.0015, 0.0027, 0.9997], ["Si", 0.1669, 0.3348, 0.9997], ["Si", 0.3311, 0.6648, 0.0], ["Si", 0.3336, 0.1672, 0.9985], ["Si", 0.4998, 0.501, 0.0002], ["Si", 0.6673, 0.8352, 0.002], ["Si", 0.5022, 0.0002, 0.0008], ["Si", 0.66, 0.328, 0.9974], ["Si", 0.8352, 0.6693, 0.0006], ["Si", 0.8336, 0.1671, 0.0003], ["C", 0.1668, 0.6696, 0.0136], ["C", 0.3375, 0.0039, 0.0142], ["C", 0.168, 0.1679, 0.0137], ["C", 0.3329, 0.5001, 0.0139], ["C", 0.4988, 0.8313, 0.0143], ["C", 0.4993, 0.3339, 0.0134], ["C", 0.669, 0.6691, 0.0143], ["C", 0.8339, 0.0016, 0.0146], ["C", 0.6686, 0.1683, 0.0139], ["C", 0.8306, 0.4987, 0.012], ["C", 0.0018, 0.8353, 0.0134], ["C", 0.9991, 0.3371, 0.0127], ["Si", 0.1665, 0.667, 0.0556], ["Si", 0.3341, 0.0009, 0.0558], ["Si", 0.1674, 0.167, 0.0555], ["Si", 0.333, 0.4996, 0.0558], ["Si", 0.4994, 0.8327, 0.0562], ["Si", 0.4996, 0.333, 0.0553], ["Si", 0.6672, 0.667, 0.0562], ["Si", 0.8336, 0.0005, 0.0562], ["Si", 0.6672, 0.1675, 0.0557], ["Si", 0.8326, 0.4992, 0.0551], ["Si", 0.0005, 0.8338, 0.0557], ["Si", 0.9996, 0.3342, 0.0554], ["C", 0.1667, 0.5, 0.0697], ["C", 0.3333, 0.8333, 0.0697], ["C", 0.1667, 1.0, 0.0697], ["C", 0.3333, 0.3333, 0.0697], ["C", 0.5, 0.6667, 0.0697], ["C", 0.5, 0.1667, 0.0697], ["C", 0.6667, 0.5, 0.0697], ["C", 0.8333, 0.8333, 0.0697], ["C", 0.6667, 1.0, 0.0697], ["C", 0.8333, 0.3333, 0.0697], ["C", 0.0, 0.6667, 0.0697], ["C", 0.0, 0.1667, 0.0697], ["Si", 0.1667, 0.5, 0.1118], ["Si", 0.3333, 0.8333, 0.1118], ["Si", 0.1667, 1.0, 0.1118], ["Si", 0.3333, 0.3333, 0.1118], ["Si", 0.5, 0.6667, 0.1118], ["Si", 0.5, 0.1667, 0.1118], ["Si", 0.6667, 0.5, 0.1118], ["Si", 0.8333, 0.8333, 0.1118], ["Si", 0.6667, 1.0, 0.1118], ["Si", 0.8333, 0.3333, 0.1118], ["Si", 0.0, 0.6667, 0.1118], ["Si", 0.0, 0.1667, 0.1118], ["C", 0.1667, 0.6667, 0.1257], ["C", 0.3333, 0.0, 0.1257], ["C", 0.1667, 0.1667, 0.1257], ["C", 0.3333, 0.5, 0.1257], ["C", 0.5, 0.8333, 0.1257], ["C", 0.5, 0.3333, 0.1257], ["C", 0.6667, 0.6667, 0.1257], ["C", 0.8333, 0.0, 0.1257], ["C", 0.6667, 0.1667, 0.1257], ["C", 0.8333, 0.5, 0.1257], ["C", 0.0, 0.8333, 0.1257], ["C", 0.0, 0.3333, 0.1257], ["Si", 0.1667, 0.6667, 0.1676], ["Si", 0.3333, 0.0, 0.1676], ["Si", 0.1667, 0.1667, 0.1676], ["Si", 0.3333, 0.5, 0.1676], ["Si", 0.5, 0.8333, 0.1676], ["Si", 0.5, 0.3333, 0.1676], ["Si", 0.6667, 0.6667, 0.1676], ["Si", 0.8333, 0.0, 0.1676], ["Si", 0.6667, 0.1667, 0.1676], ["Si", 0.8333, 0.5, 0.1676], ["Si", 0.0, 0.8333, 0.1676], ["Si", 0.0, 0.3333, 0.1676], ["C", 1.0, 0.5, 0.1815], ["C", 0.1667, 0.8333, 0.1815], ["C", 0.0, 0.0, 0.1815], ["C", 0.1667, 0.3333, 0.1815], ["C", 0.3333, 0.6667, 0.1815], ["C", 0.3333, 0.1667, 0.1815], ["C", 0.5, 0.5, 0.1815], ["C", 0.6667, 0.8333, 0.1815], ["C", 0.5, 1.0, 0.1815], ["C", 0.6667, 0.3333, 0.1815], ["C", 0.8333, 0.6667, 0.1815], ["C", 0.8333, 0.1667, 0.1815], ["Si", 1.0, 0.5, 0.2235], ["Si", 0.1667, 0.8333, 0.2235], ["Si", 0.0, 0.0, 0.2235], ["Si", 0.1667, 0.3333, 0.2235], ["Si", 0.3333, 0.6667, 0.2235], ["Si", 0.3333, 0.1667, 0.2235], ["Si", 0.5, 0.5, 0.2235], ["Si", 0.6667, 0.8333, 0.2235], ["Si", 0.5, 1.0, 0.2235], ["Si", 0.6667, 0.3333, 0.2235], ["Si", 0.8333, 0.6667, 0.2235], ["Si", 0.8333, 0.1667, 0.2235], ["C", 0.1667, 0.6667, 0.2375], ["C", 0.3333, 0.0, 0.2375], ["C", 0.1667, 0.1667, 0.2375], ["C", 0.3333, 0.5, 0.2375], ["C", 0.5, 0.8333, 0.2375], ["C", 0.5, 0.3333, 0.2375], ["C", 0.6667, 0.6667, 0.2375], ["C", 0.8333, 0.0, 0.2375], ["C", 0.6667, 0.1667, 0.2375], ["C", 0.8333, 0.5, 0.2375], ["C", 0.0, 0.8333, 0.2375], ["C", 0.0, 0.3333, 0.2375], ["H", 0.1667, 0.6667, 0.2612], ["H", 0.3333, 0.0, 0.2612], ["H", 0.1667, 0.1667, 0.2612], ["H", 0.3333, 0.5, 0.2612], ["H", 0.5, 0.8333, 0.2612], ["H", 0.5, 0.3333, 0.2612], ["H", 0.6667, 0.6667, 0.2612], ["H", 0.8333, 0.0, 0.2612], ["H", 0.6667, 0.1667, 0.2612], ["H", 0.8333, 0.5, 0.2612], ["H", 0.0, 0.8333, 0.2612], ["H", 0.0, 0.3333, 0.2612], ["O", 0.2369, 0.1457, 0.8559], ["Nb", 0.5036, 0.9575, 0.8802], ["Al", 0.8115, 0.8235, 0.6632], ["Nb", 0.8709, 0.8555, 0.8254], ["Nb", 0.0925, 0.5523, 0.7284], ["O", 0.5061, 0.1939, 0.8166], ["O", 0.3375, 0.1609, 0.9624], ["O", 0.1318, 0.1732, 0.6881], ["O", 0.8316, 0.0271, 0.6953], ["O", 0.0978, 0.7295, 0.9183], ["O", 0.5082, 0.3303, 0.9094], ["O", 0.5034, 0.8066, 0.8564], ["O", 0.4423, 0.516, 0.8042], ["O", 0.8168, 0.5193, 0.9101], ["O", 0.1822, 0.8566, 0.9642], ["Nb", 0.1545, 0.455, 0.8598], ["O", 0.1213, 0.4096, 0.7131], ["O", 0.8598, 0.976, 0.7914], ["Al", 0.6632, 0.9937, 0.9473], ["O", 0.8229, 0.3189, 0.8066], ["O", 0.9782, 0.9643, 0.7421], ["O", 0.2617, 0.5665, 0.8244], ["O", 0.2102, 0.1802, 0.7401], ["Al", 0.2162, 0.9301, 0.9277], ["Al", 0.247, 0.3493, 0.724], ["O", 0.328, 0.1815, 0.6447], ["O", 0.0668, 0.2658, 0.8533], ["O", 0.3222, 0.4545, 0.7564], ["O", 0.1133, 0.9842, 0.9063], ["Al", 0.5117, 0.8542, 0.6586], ["Al", 0.0714, 0.7902, 0.6815], ["O", 0.6408, 0.1055, 0.8567], ["O", 0.9011, 0.7032, 0.8373], ["Al", 0.3995, 0.3716, 0.7796], ["O", 0.6397, 0.3048, 0.9616], ["O", 0.357, 0.7665, 0.9058], ["Nb", 0.8054, 0.4143, 0.6753], ["O", 0.8332, 0.1436, 0.9624], ["Al", 0.932, 0.6177, 0.9386], ["O", 0.3864, 0.4091, 0.6965], ["Nb", 0.2136, 0.6375, 0.928], ["O", 0.3195, 0.6546, 0.9638], ["Al", 0.6596, 0.8802, 0.7841], ["O", 0.522, 0.9995, 0.9652], ["O", 0.8281, 0.6727, 0.9625], ["O", 0.6658, 0.8424, 0.643], ["Al", 0.2926, 0.3007, 0.6643], ["O", 0.5096, 0.9998, 0.6421], ["Nb", 0.3129, 0.0645, 0.825], ["O", 0.8209, 0.678, 0.6448], ["Al", 0.0126, 0.1713, 0.9477], ["O", 0.9611, 0.4793, 0.6453], ["O", 0.4417, 0.7593, 0.7795], ["Nb", 0.0752, 0.0931, 0.8801], ["O", 0.8542, 0.1723, 0.6439], ["O", 0.0163, 0.5202, 0.8489], ["O", 0.3491, 0.5041, 0.8711], ["O", 0.5417, 0.3759, 0.7591], ["Al", 0.5693, 0.5343, 0.6838], ["O", 0.4905, 0.4854, 0.6465], ["O", 0.2949, 0.9349, 0.7936], ["O", 0.7667, 0.6818, 0.7437], ["Nb", 0.07, 0.0972, 0.7769], ["Al", 0.4834, 0.2029, 0.938], ["O", 0.5164, 0.5236, 0.9647], ["Al", 0.6559, 0.1637, 0.8199], ["O", 0.9961, 0.6078, 0.6966], ["O", 0.0676, 0.9653, 0.8098], ["O", 0.3479, 0.9653, 0.8551], ["O", 0.2587, 0.7274, 0.726], ["Al", 0.9755, 0.1429, 0.6655], ["O", 0.613, 0.5837, 0.8568], ["Nb", 0.6496, 0.4935, 0.8921], ["O", 0.803, 0.1828, 0.7498], ["Al", 0.8043, 0.8391, 0.7228], ["O", 0.2169, 0.9361, 0.7045], ["O", 0.4014, 0.0373, 0.9157], ["O", 0.1435, 0.8215, 0.6463], ["O", 0.9619, 0.9891, 0.6437], ["Nb", 0.4794, 0.6266, 0.8413], ["Al", 0.1148, 0.0313, 0.7132], ["O", 0.7096, 0.4081, 0.8558], ["O", 0.9534, 0.8588, 0.6923], ["O", 0.6134, 0.0144, 0.7966], ["Al", 0.9279, 0.3332, 0.7739], ["O", 0.0376, 0.2493, 0.7796], ["Al", 0.6619, 0.6734, 0.9491], ["O", 0.6424, 0.9909, 0.9099], ["O", 0.688, 0.8939, 0.7434], ["O", 0.6692, 0.8363, 0.9637], ["O", 0.3626, 0.6928, 0.6454], ["O", 0.6869, 0.4707, 0.698], ["Nb", 0.7351, 0.5035, 0.7525], ["O", 0.6599, 0.6544, 0.9117], ["O", 0.271, 0.204, 0.795], ["O", 0.7974, 0.5443, 0.7911], ["Nb", 0.8559, 0.5059, 0.8306], ["O", 0.6679, 0.7708, 0.8141], ["O", 0.6745, 0.7232, 0.6917], ["Nb", 0.6988, 0.0595, 0.7205], ["O", 0.999, 0.0153, 0.9639], ["O", 0.8844, 0.4467, 0.7451], ["Al", 0.307, 0.5702, 0.7849], ["O", 0.0066, 0.5331, 0.9614], ["O", 0.6726, 0.3425, 0.6439], ["Al", 0.4391, 0.9257, 0.7787], ["O", 0.4908, 0.0104, 0.7429], ["O", 0.1523, 0.3144, 0.6443], ["O", 0.5119, 0.9148, 0.6947], ["O", 0.1489, 0.3277, 0.9639], ["O", 0.7611, 0.2479, 0.695], ["O", 0.1142, 0.518, 0.7707], ["Al", 0.3653, 0.9099, 0.7149], ["O", 0.0265, 0.1823, 0.9098], ["O", 0.8972, 0.9555, 0.8603], ["O", 0.1285, 0.4802, 0.9027]]}, "structure_after_r2scan": {"lattice_angstrom": [[9.228, 5.328, 0.0], [-9.228, 5.328, 0.0], [0.0, 0.0, 45.062]], "sites_fractional": [["Si", 0.9957, 0.4976, 0.6088], ["Si", 0.1641, 0.831, 0.6101], ["Si", 0.9961, 0.9979, 0.6067], ["Si", 0.1643, 0.3318, 0.6076], ["Si", 0.3365, 0.669, 0.6097], ["Si", 0.3324, 0.1658, 0.6088], ["Si", 0.5007, 0.4982, 0.6091], ["Si", 0.6668, 0.8352, 0.6059], ["Si", 0.5011, 0.002, 0.6072], ["Si", 0.666, 0.3323, 0.6067], ["Si", 0.8319, 0.6681, 0.6083], ["Si", 0.8371, 0.1681, 0.6085], ["C", 0.166, 0.6649, 0.5961], ["C", 0.331, 0.9987, 0.5952], ["C", 0.1646, 0.165, 0.5942], ["C", 0.3337, 0.4995, 0.5957], ["C", 0.4997, 0.8335, 0.5933], ["C", 0.4995, 0.3327, 0.5942], ["C", 0.6646, 0.6657, 0.5944], ["C", 0.8324, 0.0006, 0.593], ["C", 0.6695, 0.1681, 0.5941], ["C", 0.8322, 0.5016, 0.5944], ["C", 0.9996, 0.8329, 0.5945], ["C", 0.0008, 0.3352, 0.5941], ["Si", 0.1667, 0.6662, 0.5532], ["Si", 0.3324, 0.9995, 0.5529], ["Si", 0.1662, 0.166, 0.5523], ["Si", 0.3335, 0.5001, 0.5529], ["Si", 0.4997, 0.8331, 0.552], ["Si", 0.4998, 0.3332, 0.5524], ["Si", 0.6659, 0.6659, 0.5523], ["Si", 0.833, 0.0004, 0.5517], ["Si", 0.6676, 0.1669, 0.5523], ["Si", 0.8334, 0.5006, 0.5523], ["Si", 0.0002, 0.8332, 0.5525], ["Si", 0.0003, 0.3339, 0.5523], ["C", 0.1667, 0.5, 0.5384], ["C", 0.3333, 0.8333, 0.5384], ["C", 0.1667, 1.0, 0.5384], ["C", 0.3333, 0.3333, 0.5384], ["C", 0.5, 0.6667, 0.5384], ["C", 0.5, 0.1667, 0.5384], ["C", 0.6667, 0.5, 0.5384], ["C", 0.8333, 0.8333, 0.5384], ["C", 0.6667, 1.0, 0.5384], ["C", 0.8333, 0.3333, 0.5384], ["C", 0.0, 0.6667, 0.5384], ["C", 0.0, 0.1667, 0.5384], ["Si", 0.1667, 0.5, 0.4964], ["Si", 0.3333, 0.8333, 0.4964], ["Si", 0.1667, 1.0, 0.4964], ["Si", 0.3333, 0.3333, 0.4964], ["Si", 0.5, 0.6667, 0.4964], ["Si", 0.5, 0.1667, 0.4964], ["Si", 0.6667, 0.5, 0.4964], ["Si", 0.8333, 0.8333, 0.4964], ["Si", 0.6667, 1.0, 0.4964], ["Si", 0.8333, 0.3333, 0.4964], ["Si", 0.0, 0.6667, 0.4964], ["Si", 0.0, 0.1667, 0.4964], ["C", 0.1667, 0.6667, 0.4824], ["C", 0.3333, 0.0, 0.4824], ["C", 0.1667, 0.1667, 0.4824], ["C", 0.3333, 0.5, 0.4824], ["C", 0.5, 0.8333, 0.4824], ["C", 0.5, 0.3333, 0.4824], ["C", 0.6667, 0.6667, 0.4824], ["C", 0.8333, 0.0, 0.4824], ["C", 0.6667, 0.1667, 0.4824], ["C", 0.8333, 0.5, 0.4824], ["C", 0.0, 0.8333, 0.4824], ["C", 0.0, 0.3333, 0.4824], ["Si", 0.1667, 0.6667, 0.4405], ["Si", 0.3333, 0.0, 0.4405], ["Si", 0.1667, 0.1667, 0.4405], ["Si", 0.3333, 0.5, 0.4405], ["Si", 0.5, 0.8333, 0.4405], ["Si", 0.5, 0.3333, 0.4405], ["Si", 0.6667, 0.6667, 0.4405], ["Si", 0.8333, 0.0, 0.4405], ["Si", 0.6667, 0.1667, 0.4405], ["Si", 0.8333, 0.5, 0.4405], ["Si", 0.0, 0.8333, 0.4405], ["Si", 0.0, 0.3333, 0.4405], ["C", 1.0, 0.5, 0.4267], ["C", 0.1667, 0.8333, 0.4267], ["C", 0.0, 0.0, 0.4267], ["C", 0.1667, 0.3333, 0.4267], ["C", 0.3333, 0.6667, 0.4267], ["C", 0.3333, 0.1667, 0.4267], ["C", 0.5, 0.5, 0.4267], ["C", 0.6667, 0.8333, 0.4267], ["C", 0.5, 1.0, 0.4267], ["C", 0.6667, 0.3333, 0.4267], ["C", 0.8333, 0.6667, 0.4267], ["C", 0.8333, 0.1667, 0.4267], ["Si", 1.0, 0.5, 0.3846], ["Si", 0.1667, 0.8333, 0.3846], ["Si", 0.0, 0.0, 0.3846], ["Si", 0.1667, 0.3333, 0.3846], ["Si", 0.3333, 0.6667, 0.3846], ["Si", 0.3333, 0.1667, 0.3846], ["Si", 0.5, 0.5, 0.3846], ["Si", 0.6667, 0.8333, 0.3846], ["Si", 0.5, 1.0, 0.3846], ["Si", 0.6667, 0.3333, 0.3846], ["Si", 0.8333, 0.6667, 0.3846], ["Si", 0.8333, 0.1667, 0.3846], ["C", 0.1667, 0.6667, 0.3706], ["C", 0.3333, 0.0, 0.3706], ["C", 0.1667, 0.1667, 0.3706], ["C", 0.3333, 0.5, 0.3706], ["C", 0.5, 0.8333, 0.3706], ["C", 0.5, 0.3333, 0.3706], ["C", 0.6667, 0.6667, 0.3706], ["C", 0.8333, 0.0, 0.3706], ["C", 0.6667, 0.1667, 0.3706], ["C", 0.8333, 0.5, 0.3706], ["C", 0.0, 0.8333, 0.3706], ["C", 0.0, 0.3333, 0.3706], ["H", 0.1667, 0.6667, 0.3469], ["H", 0.3333, 0.0, 0.3469], ["H", 0.1667, 0.1667, 0.3469], ["H", 0.3333, 0.5, 0.3469], ["H", 0.5, 0.8333, 0.3469], ["H", 0.5, 0.3333, 0.3469], ["H", 0.6667, 0.6667, 0.3469], ["H", 0.8333, 0.0, 0.3469], ["H", 0.6667, 0.1667, 0.3469], ["H", 0.8333, 0.5, 0.3469], ["H", 0.0, 0.8333, 0.3469], ["H", 0.0, 0.3333, 0.3469], ["Si", 0.0015, 0.5045, 0.9985], ["Si", 0.1648, 0.8359, 0.0006], ["Si", 0.0002, 0.0014, 1.0], ["Si", 0.1661, 0.3329, 0.9992], ["Si", 0.3321, 0.6649, 0.0], ["Si", 0.3334, 0.1656, 0.9984], ["Si", 0.5001, 0.4996, 0.0001], ["Si", 0.6669, 0.8334, 0.0023], ["Si", 0.503, 0.9979, 0.0008], ["Si", 0.6617, 0.3279, 0.9983], ["Si", 0.8345, 0.668, 0.0016], ["Si", 0.8332, 0.1654, 0.0002], ["C", 0.1672, 0.6689, 0.0136], ["C", 0.3348, 0.9998, 0.0131], ["C", 0.1682, 0.1669, 0.0136], ["C", 0.3324, 0.4988, 0.0134], ["C", 0.4987, 0.8298, 0.0146], ["C", 0.4985, 0.3322, 0.0133], ["C", 0.6677, 0.6672, 0.0146], ["C", 0.8331, 0.0002, 0.0146], ["C", 0.6683, 0.1665, 0.014], ["C", 0.8313, 0.4979, 0.0126], ["C", 0.9991, 0.8346, 0.0146], ["C", 0.999, 0.335, 0.0127], ["Si", 0.1668, 0.6669, 0.0556], ["Si", 0.3336, 0.0001, 0.0555], ["Si", 0.1676, 0.1669, 0.0554], ["Si", 0.3328, 0.4992, 0.0555], ["Si", 0.4994, 0.8324, 0.0562], ["Si", 0.4993, 0.3327, 0.0553], ["Si", 0.6669, 0.6667, 0.0563], ["Si", 0.8333, 0.0002, 0.0562], ["Si", 0.6674, 0.167, 0.0558], ["Si", 0.8327, 0.499, 0.0553], ["Si", 0.9998, 0.8338, 0.0562], ["Si", 0.9994, 0.3338, 0.0553], ["C", 0.1667, 0.5, 0.0697], ["C", 0.3333, 0.8333, 0.0697], ["C", 0.1667, 1.0, 0.0697], ["C", 0.3333, 0.3333, 0.0697], ["C", 0.5, 0.6667, 0.0697], ["C", 0.5, 0.1667, 0.0697], ["C", 0.6667, 0.5, 0.0697], ["C", 0.8333, 0.8333, 0.0697], ["C", 0.6667, 1.0, 0.0697], ["C", 0.8333, 0.3333, 0.0697], ["C", 0.0, 0.6667, 0.0697], ["C", 0.0, 0.1667, 0.0697], ["Si", 0.1667, 0.5, 0.1118], ["Si", 0.3333, 0.8333, 0.1118], ["Si", 0.1667, 1.0, 0.1118], ["Si", 0.3333, 0.3333, 0.1118], ["Si", 0.5, 0.6667, 0.1118], ["Si", 0.5, 0.1667, 0.1118], ["Si", 0.6667, 0.5, 0.1118], ["Si", 0.8333, 0.8333, 0.1118], ["Si", 0.6667, 1.0, 0.1118], ["Si", 0.8333, 0.3333, 0.1118], ["Si", 0.0, 0.6667, 0.1118], ["Si", 0.0, 0.1667, 0.1118], ["C", 0.1667, 0.6667, 0.1257], ["C", 0.3333, 0.0, 0.1257], ["C", 0.1667, 0.1667, 0.1257], ["C", 0.3333, 0.5, 0.1257], ["C", 0.5, 0.8333, 0.1257], ["C", 0.5, 0.3333, 0.1257], ["C", 0.6667, 0.6667, 0.1257], ["C", 0.8333, 0.0, 0.1257], ["C", 0.6667, 0.1667, 0.1257], ["C", 0.8333, 0.5, 0.1257], ["C", 0.0, 0.8333, 0.1257], ["C", 0.0, 0.3333, 0.1257], ["Si", 0.1667, 0.6667, 0.1676], ["Si", 0.3333, 0.0, 0.1676], ["Si", 0.1667, 0.1667, 0.1676], ["Si", 0.3333, 0.5, 0.1676], ["Si", 0.5, 0.8333, 0.1676], ["Si", 0.5, 0.3333, 0.1676], ["Si", 0.6667, 0.6667, 0.1676], ["Si", 0.8333, 0.0, 0.1676], ["Si", 0.6667, 0.1667, 0.1676], ["Si", 0.8333, 0.5, 0.1676], ["Si", 0.0, 0.8333, 0.1676], ["Si", 0.0, 0.3333, 0.1676], ["C", 1.0, 0.5, 0.1815], ["C", 0.1667, 0.8333, 0.1815], ["C", 0.0, 0.0, 0.1815], ["C", 0.1667, 0.3333, 0.1815], ["C", 0.3333, 0.6667, 0.1815], ["C", 0.3333, 0.1667, 0.1815], ["C", 0.5, 0.5, 0.1815], ["C", 0.6667, 0.8333, 0.1815], ["C", 0.5, 1.0, 0.1815], ["C", 0.6667, 0.3333, 0.1815], ["C", 0.8333, 0.6667, 0.1815], ["C", 0.8333, 0.1667, 0.1815], ["Si", 1.0, 0.5, 0.2235], ["Si", 0.1667, 0.8333, 0.2235], ["Si", 0.0, 0.0, 0.2235], ["Si", 0.1667, 0.3333, 0.2235], ["Si", 0.3333, 0.6667, 0.2235], ["Si", 0.3333, 0.1667, 0.2235], ["Si", 0.5, 0.5, 0.2235], ["Si", 0.6667, 0.8333, 0.2235], ["Si", 0.5, 1.0, 0.2235], ["Si", 0.6667, 0.3333, 0.2235], ["Si", 0.8333, 0.6667, 0.2235], ["Si", 0.8333, 0.1667, 0.2235], ["C", 0.1667, 0.6667, 0.2375], ["C", 0.3333, 0.0, 0.2375], ["C", 0.1667, 0.1667, 0.2375], ["C", 0.3333, 0.5, 0.2375], ["C", 0.5, 0.8333, 0.2375], ["C", 0.5, 0.3333, 0.2375], ["C", 0.6667, 0.6667, 0.2375], ["C", 0.8333, 0.0, 0.2375], ["C", 0.6667, 0.1667, 0.2375], ["C", 0.8333, 0.5, 0.2375], ["C", 0.0, 0.8333, 0.2375], ["C", 0.0, 0.3333, 0.2375], ["H", 0.1667, 0.6667, 0.2612], ["H", 0.3333, 0.0, 0.2612], ["H", 0.1667, 0.1667, 0.2612], ["H", 0.3333, 0.5, 0.2612], ["H", 0.5, 0.8333, 0.2612], ["H", 0.5, 0.3333, 0.2612], ["H", 0.6667, 0.6667, 0.2612], ["H", 0.8333, 0.0, 0.2612], ["H", 0.6667, 0.1667, 0.2612], ["H", 0.8333, 0.5, 0.2612], ["H", 0.0, 0.8333, 0.2612], ["H", 0.0, 0.3333, 0.2612], ["O", 0.2463, 0.1124, 0.8567], ["Nb", 0.5431, 0.9389, 0.8752], ["Al", 0.8215, 0.8274, 0.6634], ["Nb", 0.8913, 0.8347, 0.824], ["Nb", 0.1072, 0.5496, 0.7278], ["O", 0.5322, 0.1822, 0.818], ["O", 0.3371, 0.155, 0.9618], ["O", 0.1459, 0.1756, 0.6888], ["O", 0.8463, 0.0275, 0.6937], ["O", 0.1507, 0.7423, 0.9186], ["O", 0.5499, 0.35, 0.9097], ["O", 0.5384, 0.7906, 0.8516], ["O", 0.4826, 0.4857, 0.8048], ["O", 0.868, 0.5725, 0.9126], ["O", 0.1404, 0.8392, 0.9642], ["Nb", 0.1899, 0.4418, 0.8586], ["O", 0.1407, 0.4085, 0.7134], ["O", 0.8825, 0.967, 0.7921], ["Al", 0.6655, 0.9891, 0.9472], ["O", 0.8473, 0.306, 0.8061], ["O", 0.9976, 0.9564, 0.742], ["O", 0.2959, 0.5471, 0.8223], ["O", 0.231, 0.1733, 0.7399], ["Al", 0.2374, 0.944, 0.931], ["Al", 0.262, 0.3408, 0.7235], ["O", 0.3327, 0.1799, 0.6445], ["O", 0.0987, 0.2511, 0.8529], ["O", 0.34, 0.4412, 0.757], ["O", 0.1168, 0.9712, 0.9086], ["Al", 0.5155, 0.8511, 0.6581], ["Al", 0.0818, 0.7852, 0.6811], ["O", 0.6849, 0.0939, 0.8542], ["O", 0.9429, 0.6927, 0.8326], ["Al", 0.418, 0.3509, 0.7777], ["O", 0.6431, 0.305, 0.9628], ["O", 0.3967, 0.7533, 0.9023], ["Nb", 0.8088, 0.401, 0.6739], ["O", 0.8339, 0.1419, 0.9622], ["Al", 0.9839, 0.6636, 0.9433], ["O", 0.4027, 0.4079, 0.6964], ["Nb", 0.2473, 0.6369, 0.9246], ["O", 0.3292, 0.663, 0.9634], ["Al", 0.684, 0.8693, 0.7826], ["O", 0.524, 0.9919, 0.9653], ["O", 0.835, 0.678, 0.964], ["O", 0.6708, 0.8408, 0.6435], ["Al", 0.3069, 0.3059, 0.6637], ["O", 0.5113, 0.9969, 0.6426], ["Nb", 0.3384, 0.0516, 0.8258], ["O", 0.8249, 0.6796, 0.6446], ["Al", 0.0124, 0.1675, 0.947], ["O", 0.9662, 0.48, 0.6452], ["O", 0.4629, 0.7444, 0.7784], ["Nb", 0.0833, 0.0744, 0.8804], ["O", 0.864, 0.1762, 0.6442], ["O", 0.0513, 0.5044, 0.846], ["O", 0.3856, 0.4868, 0.8689], ["O", 0.5554, 0.3549, 0.7553], ["Al", 0.5841, 0.5333, 0.6827], ["O", 0.4947, 0.4832, 0.6462], ["O", 0.3178, 0.9172, 0.7958], ["O", 0.7917, 0.6713, 0.7448], ["Nb", 0.0904, 0.0857, 0.777], ["Al", 0.4945, 0.2152, 0.9381], ["O", 0.521, 0.5215, 0.9646], ["Al", 0.6823, 0.1506, 0.8182], ["O", 0.011, 0.6056, 0.697], ["O", 0.0866, 0.9507, 0.8086], ["O", 0.3887, 0.958, 0.8558], ["O", 0.2739, 0.7248, 0.7279], ["Al", 0.9908, 0.1479, 0.6647], ["O", 0.6712, 0.6026, 0.8564], ["Nb", 0.6953, 0.517, 0.894], ["O", 0.8265, 0.1749, 0.7489], ["Al", 0.8223, 0.8239, 0.7234], ["O", 0.2303, 0.9297, 0.7042], ["O", 0.414, 0.0491, 0.9182], ["O", 0.1497, 0.8202, 0.6459], ["O", 0.9705, 0.9909, 0.6437], ["Nb", 0.5151, 0.605, 0.8383], ["Al", 0.1309, 0.0284, 0.7124], ["O", 0.7553, 0.4131, 0.8599], ["O", 0.9675, 0.858, 0.6921], ["O", 0.634, 0.9997, 0.7953], ["Al", 0.9513, 0.3229, 0.7731], ["O", 0.0603, 0.2392, 0.7797], ["Al", 0.6694, 0.6726, 0.9499], ["O", 0.6607, 0.9826, 0.9094], ["O", 0.7103, 0.8854, 0.7425], ["O", 0.6703, 0.8329, 0.9642], ["O", 0.3649, 0.69, 0.6455], ["O", 0.7014, 0.4681, 0.6961], ["Nb", 0.7502, 0.4886, 0.7537], ["O", 0.6693, 0.66, 0.9123], ["O", 0.2928, 0.1863, 0.7948], ["O", 0.7896, 0.5086, 0.7931], ["Nb", 0.8846, 0.4905, 0.8309], ["O", 0.6933, 0.7493, 0.8094], ["O", 0.6906, 0.7199, 0.6925], ["Nb", 0.7167, 0.0531, 0.7196], ["O", 0.9985, 0.0142, 0.9643], ["O", 0.9021, 0.4396, 0.7456], ["Al", 0.3205, 0.5598, 0.7828], ["O", 0.0121, 0.5336, 0.9624], ["O", 0.6728, 0.3331, 0.6437], ["Al", 0.4585, 0.9098, 0.7783], ["O", 0.5075, 0.0022, 0.7434], ["O", 0.16, 0.3143, 0.6447], ["O", 0.5247, 0.9078, 0.6948], ["O", 0.1492, 0.3244, 0.9633], ["O", 0.765, 0.2372, 0.6957], ["O", 0.1307, 0.5083, 0.7703], ["Al", 0.3804, 0.906, 0.7152], ["O", 0.0297, 0.166, 0.9089], ["O", 0.9133, 0.9303, 0.8598], ["O", 0.1578, 0.4727, 0.9002]]}, "definitions": "The barrier for holes is the channel's valence edge less the insulator's, and that for electrons is the insulator's conduction edge less the channel's. By our own rule, the glass's valence edge passes over one filled level for every 20 anions, which in oxides usually puts it 0.2 to 0.7 eV under the highest, and with nitrogen can put it further. Its conduction edge passes over up to as many empty levels that are spread over fewer than ten atoms.", "run_times": ["r²SCAN and HSE06 on the channel's crystal (8 atoms): 8 s on 16 vCPUs (Intel Xeon).", "melt, quench and vibrations of the glass with PET-MAD, 6 runs (110 atoms): 2,192 to 2,591 s each on 4 vCPUs (AMD EPYC).", "r²SCAN relaxation of the glass in the DFT code, 6 runs (110 atoms): 240 to 604 s each on 16 vCPUs (AMD EPYC, Intel Xeon).", "levels of the glass in the DFT code, once with HSE06 and twice with dielectric-dependent PBE0, 6 runs (110 atoms): 267 to 481 s each on 16 vCPUs (AMD EPYC, Intel Xeon).", "melt and quench of the insulator on the channel with PET-MAD, 10 runs (284 atoms): 1,084 to 2,249 s each on 16 vCPUs (AMD EPYC).", "r²SCAN relaxation of the stack in the DFT code, 10 runs (380 atoms): 243 to 581 s each on 16 vCPUs (Intel Xeon)."]}